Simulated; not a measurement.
{"material": "amorphous Ti₇₄Al₂₆ oxide", "family": "amorphous high-κ oxides", "design": {"base": "Ti", "second": "Al", "second_percent": 26, "third": null, "third_percent": 0, "fourth": null, "fourth_percent": 0, "nitrogen": 0}, "nominal_atomic_percent": {"Al": 9.06, "O": 65.16, "Ti": 25.78}, "method": "One cell of this glass, which learned potentials quenched from the melt and DFT then relaxed. One cell's values scatter about the glass's. Springs kept the hot anions from pairing. So fast a quench leaves more disorder than a real glass has, and the composition may really crystallise or unmix. VASP then calculated the cells in r²SCAN+rVV10 at one k-point, without spin. A cell counts as relaxed if no force is over 0.15 eV/Å. A learned potential proposes how the ions follow a strain or a field, and directions in which it slides are pinned. That can leave one cell's modulus a fifth too high. The moduli are Voigt's averages, an upper bound. Neighbours are counted within 1.32 times the cation's usual distance to its three nearest anions, and their means are over the cations. The mean bond length averages each kind of bond's median. The formation energy is from the elements' crystals and molecules, whose runs had their own cutoff and k-meshes, with no correction. The electrons' responses are plain r²SCAN's. The spectrum is of independent electrons on a finer mesh, with the empty bands raised by HSE06's shift. Tauc's line is fitted where α is 30,000 to 200,000 per cm, and no gap is given where it ends well below the cells' lowest transitions. The index is at 633 nm, from ε∞ in a finite field, with that spectrum's dispersion.", "check_against_measurements": {"summary": "Against measurements on dense films and bulk glasses of oxides and oxynitrides, this method's mean error, and its root-mean-square error in a change, were: density 1% low and 5% (45 cases); Young's modulus 18% low and 21% (29 cases); index 1% high and 3% (34 cases); dielectric constant κ 3% low and 37% (76 cases); Tauc gap 13% low and 23% (31 cases, and 1 with no value). Over amorphous materials of all sorts, they were 1% high and 2% for 50 bond lengths, and 1% high and 13% for 53 coordination numbers. No formation energy or thermal conductivity was compared.", "properties": {"density": {"bar": "met", "least_change_taken_as_resolved": "12%"}, "Young's modulus": {"bar": "missed, with an error in a change of 21% (23% among films), against a bar of 11% and 64% for predicting no change", "least_change_taken_as_resolved": "26%"}, "refractive index": {"bar": "missed, with an error in a change of 4.1% among films, against a bar of 3.5% and 19% for predicting no change", "least_change_taken_as_resolved": "7%"}, "dielectric constant κ": {"bar": "missed, with an error in a change of 37% (45% among films), against a bar of 15% and 90% for predicting no change", "least_change_taken_as_resolved": "57%"}, "Tauc gap": {"bar": "missed, with an error in a change of 23%, against a bar of 9% and 39% for predicting no change", "least_change_taken_as_resolved": "26%"}, "mean bond length": {"bar": "missed, with an error in a change of 2.7% among films, against a bar of 2% and 22% for predicting no change", "least_change_taken_as_resolved": "4%"}, "mean coordination number": {"bar": "missed, with an error in a change of 13% (15% among films), against a bar of 10% and 69% for predicting no change", "least_change_taken_as_resolved": "17%"}}}, "atoms_in_the_cell": {"Al": 10, "O": 67, "Ti": 26}, "density_g_per_cm3": 3.775, "youngs_modulus_gpa": 135.534, "mean_coordination": 5.472, "mean_bond_length_angstrom": 1.923, "formation_energy_ev_per_atom": -3.274, "static_dielectric_constant": 23.548, "refractive_index": 2.249, "tauc_gap_ev": 3.93, "bulk_modulus_gpa": 110.769, "shear_modulus_gpa": 52.286, "electronic_dielectric_constant": 4.787, "hse06_gap_between_levels_at_gamma_ev": 3.855, "failures": [], "structure_from_the_learned_potential": {"cubic_cell_side_angstrom": 10.435, "positions_angstrom": {"Al": [[5.43, 5.68, 2.752], [0.412, 0.852, 7.928], [8.87, 6.834, 6.847], [1.538, 10.278, 3.67], [9.898, 8.899, 8.344], [2.11, 9.16, 6.36], [2.377, 6.013, 7.288], [4.002, 3.977, 0.62], [0.08, 6.68, 9.86], [8.714, 1.716, 9.393]], "O": [[7.112, 7.117, 6.501], [4.186, 7.024, 2.955], [8.804, 3.299, 5.393], [3.396, 3.109, 2.105], [9.648, 7.117, 8.371], [9.406, 1.649, 3.366], [9.198, 5.542, 0.086], [3.718, 0.501, 9.474], [7.898, 2.379, 7.929], [5.93, 4.795, 6.833], [4.131, 6.393, 8.189], [1.817, 1.585, 3.246], [7.015, 6.974, 0.678], [2.567, 5.167, 3.194], [0.119, 1.357, 6.235], [9.47, 1.246, 0.702], [2.516, 0.33, 5.466], [0.888, 6.09, 1.013], [10.418, 8.506, 10.147], [8.94, 8.752, 6.757], [1.55, 0.517, 0.427], [0.951, 9.583, 7.679], [2.057, 1.539, 7.837], [4.494, 0.91, 1.371], [9.85, 6.605, 5.338], [8.263, 4.26, 2.031], [9.343, 0.132, 8.764], [3.073, 9.964, 2.717], [3.52, 9.022, 7.583], [0.997, 4.934, 6.944], [3.487, 5.763, 0.464], [0.052, 4.79, 3.623], [6.252, 2.689, 5.709], [1.537, 7.377, 3.429], [6.836, 1.698, 2.142], [9.347, 7.064, 2.534], [8.584, 8.825, 4.108], [6.85, 5.355, 9.052], [0.755, 9.286, 4.937], [6.275, 8.489, 4.309], [3.478, 3.314, 7.099], [8.206, 9.212, 1.121], [1.744, 6.629, 8.952], [0.5, 3.434, 1.559], [8.794, 5.042, 6.96], [6.956, 6.384, 3.174], [5.606, 4.709, 1.27], [3.78, 2.459, 4.797], [2.539, 3.203, 10.023], [5.065, 0.41, 4.088], [5.171, 4.593, 4.048], [5.979, 9.674, 6.671], [1.232, 3.327, 5.033], [4.959, 2.906, 9.917], [1.934, 7.35, 6.198], [7.617, 0.514, 5.431], [5.839, 8.866, 1.911], [0.288, 9.592, 2.509], [3.668, 8.478, 4.931], [4.847, 1.163, 7.454], [6.511, 0.199, 9.91], [10.426, 2.345, 9.079], [4.494, 8.777, 10.104], [2.509, 8.18, 0.789], [3.461, 5.492, 5.845], [6.333, 8.129, 8.789], [7.645, 2.753, 0.032]], "Ti": [[4.747, 9.014, 3.508], [9.131, 1.54, 5.113], [9.788, 5.363, 1.997], [2.242, 2.055, 6.016], [3.71, 1.518, 3.055], [2.962, 6.802, 4.643], [4.705, 4.009, 5.592], [1.017, 2.323, 0.159], [2.363, 6.67, 1.911], [5.726, 0.956, 5.76], [3.655, 2.246, 8.581], [6.049, 1.66, 0.426], [6.555, 8.731, 0.15], [7.49, 7.98, 2.745], [3.338, 7.159, 9.727], [8.451, 2.388, 1.916], [10.226, 7.958, 4.104], [7.333, 5.194, 0.342], [4.87, 9.773, 8.32], [9.953, 9.815, 0.924], [10.265, 4.687, 5.653], [6.017, 6.436, 7.86], [1.577, 3.61, 3.19], [7.439, 8.983, 5.772], [7.526, 3.683, 6.839], [3.226, 10.076, 0.618]]}}, "structure_relaxed_by_dft": {"cubic_cell_side_angstrom": 10.439, "positions_angstrom": {"Al": [[5.446, 5.722, 2.745], [0.436, 0.847, 8.027], [8.88, 6.823, 6.831], [1.432, 10.245, 3.41], [9.95, 8.866, 8.334], [2.165, 9.21, 6.338], [2.358, 6.018, 7.269], [4.012, 3.99, 0.626], [0.084, 6.636, 9.848], [8.699, 1.746, 9.423]], "O": [[7.13, 7.144, 6.498], [4.201, 7.063, 2.964], [8.737, 3.261, 5.338], [3.382, 3.12, 2.086], [9.664, 7.073, 8.351], [9.419, 1.574, 3.381], [9.203, 5.508, 0.089], [3.753, 0.488, 9.501], [7.9, 2.368, 7.923], [5.939, 4.803, 6.802], [4.127, 6.366, 8.187], [1.787, 1.529, 3.194], [7.024, 6.937, 0.675], [2.59, 5.211, 3.207], [0.119, 1.383, 6.358], [9.422, 1.261, 0.725], [2.647, 0.446, 5.694], [0.894, 6.09, 1.01], [10.434, 8.463, 10.115], [8.994, 8.764, 6.762], [1.551, 0.547, 0.423], [0.985, 9.596, 7.679], [2.043, 1.599, 7.974], [4.486, 0.905, 1.401], [9.867, 6.625, 5.332], [8.287, 4.25, 2.065], [9.394, 0.103, 8.881], [3.063, 9.936, 2.694], [3.548, 8.985, 7.611], [1.011, 4.908, 6.867], [3.501, 5.78, 0.459], [0.1, 4.844, 3.633], [6.155, 2.667, 5.703], [1.555, 7.416, 3.409], [6.843, 1.659, 2.161], [9.365, 7.061, 2.573], [8.624, 8.852, 4.121], [6.853, 5.35, 9.048], [0.848, 9.399, 4.851], [6.296, 8.588, 4.311], [3.514, 3.279, 7.095], [8.203, 9.169, 1.101], [1.745, 6.591, 8.938], [0.542, 3.43, 1.612], [8.766, 5.026, 6.904], [6.959, 6.434, 3.198], [5.617, 4.721, 1.279], [3.519, 2.689, 4.658], [2.56, 3.254, 10.027], [4.971, 0.482, 4.161], [5.218, 4.625, 4.037], [6.033, 9.654, 6.717], [1.048, 3.211, 4.977], [4.963, 2.892, 9.952], [1.934, 7.385, 6.188], [7.644, 0.532, 5.47], [5.845, 8.867, 1.926], [0.207, 9.511, 2.385], [3.66, 8.519, 4.937], [4.902, 1.141, 7.517], [6.52, 0.174, 9.934], [10.401, 2.38, 9.14], [4.518, 8.76, 10.132], [2.497, 8.182, 0.753], [3.453, 5.509, 5.839], [6.314, 8.104, 8.786], [7.617, 2.793, 0.051]], "Ti": [[4.75, 9.045, 3.511], [9.185, 1.518, 5.144], [9.803, 5.361, 2.011], [2.172, 2.094, 6.093], [3.664, 1.528, 3.066], [2.954, 6.83, 4.639], [4.664, 4.018, 5.545], [1.058, 2.366, 0.172], [2.375, 6.676, 1.892], [5.745, 0.91, 5.823], [3.675, 2.24, 8.601], [6.044, 1.622, 0.451], [6.54, 8.654, 0.15], [7.52, 8.011, 2.753], [3.344, 7.169, 9.7], [8.456, 2.365, 1.966], [10.262, 7.977, 4.107], [7.348, 5.113, 0.323], [4.908, 9.749, 8.343], [9.89, 9.813, 0.8], [10.24, 4.662, 5.606], [6.014, 6.409, 7.837], [1.645, 3.605, 3.236], [7.485, 8.995, 5.783], [7.502, 3.656, 6.802], [3.229, 10.073, 0.608]]}}, "run_times": ["melt and quench on the learned potential PET-MAD-S 1.6 (with VASP's single points, to correct its pressure), 6 runs (98 to 103 atoms): 6,592 to 8,913 s each on 4 vCPUs (AMD EPYC, Intel Xeon).", "r²SCAN+rVV10 relaxation in VASP, 6 runs (98 to 103 atoms): 722 to 7,305 s each on 16 vCPUs (AMD EPYC, Intel Xeon).", "r²SCAN response to a field in VASP, 4 runs (98 to 103 atoms): 730 to 1,692 s each on 16 vCPUs (AMD EPYC).", "r²SCAN+rVV10 force constants in VASP, 4 runs (98 to 103 atoms): 522 to 2,544 s each on 16 vCPUs (AMD EPYC, Intel Xeon).", "r²SCAN+rVV10 elastic constants in VASP, 6 runs (98 to 103 atoms): 2,215 to 3,541 s each on 16 vCPUs (AMD EPYC).", "HSE06 levels in VASP, 4 runs (98 to 103 atoms): 117 to 280 s each on 16 vCPUs (AMD EPYC).", "r²SCAN optical spectrum in VASP, 4 runs (98 to 103 atoms): 497 to 836 s each on 16 vCPUs (AMD EPYC)."]}